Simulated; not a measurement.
{"molecule": "MgF(NH2)", "what": "The cross section and rate for the ionisation of amidofluoromagnesium by electrons, with its polarisability, in the gas", "formula": "H2FMgN", "ligands": {"NH2": "amido"}, "about": "Each species is calculated as one molecule in vacuum, in its lowest form found. Molecules are chosen to fill series, and some have never been made.", "series": ["The ions of MF(NH2), in the gas", "The ions of Mg(NH2)X, in the gas", "The ions of MgFX, in the gas", "The ions of MgF₂₋ₙ(NH2)ₙ, in the gas"], "method": {"structure": "The lowest form found of the neutral, a singlet, from starts that the learned potential OrbMol-v2 proposed. It was relaxed in ωB97X-D3(BJ), in PySCF.", "cross_section": "The binary-encounter-Bethe (BEB) model of Kim and Rudd (Phys. Rev. A 50, 3954), a formula with no fitted constant, on the binding and kinetic energies of Hartree–Fock orbitals from PySCF 2.15.1. Those are in def2-TZVP. The level with the largest share (100%) of the orbital that ωB97X-D3(BJ)'s ion lacks is moved to ωB97M-V's vertical ionisation energy, as is any that lies above that, and the others keep Hartree–Fock's energies, which are often too deep. The rates depend strongly on those levels, so they're rougher than the peak. It's the total over all the ions that a collision gives, but leaves out excitation followed by autoionisation. Orbitals of like energies are listed together. Atoms beyond Ne have that basis uncontracted, and SBKJC core potentials, after Huo and Kim (Chem. Phys. Lett. 319, 576). Ionisation from those cores is left out.", "on_G₀W₀'s_levels": "The same sum, on ωB97X-D3(BJ)'s orbitals in that basis, with their binding energies from PySCF's G₀W₀ (density-fitted, by analytic continuation), and with no level moved. Each estimates a band of the photoelectron spectrum, without spin–orbit coupling, though beyond about 20 eV a real band often breaks up into satellites. Levels that DFT puts deeper than 40 eV only keep DFT's energies, and are marked so. A level's make-up is Löwdin's, in the free atoms' orbitals.", "dipole_and_polarisability": "ωB97M-V without its VV10 term, in PySCF, with all electrons in x2c-TZVPPall and diffuse functions. The polarisability is the electronic part alone, from the dipole in small static fields."}, "checks_against_measurements": ["On 13 measured peak cross sections of main-group molecules (etchants, CO2 and halides of Si, Ga, Ge and Sn), BEB on Hartree–Fock's levels is off by a mean of 1.54 Å² (20.6%), and it misses the limits that were set beforehand (20% in values, 50% in their differences, and 85% of those with the right sign). Its mean signed error is -9.8%, and its largest is 3.71 Å². Its differences between related molecules are 38% off, and 10 of the 11 that are clearly not zero have the right sign. On those 13, BEB on G₀W₀'s levels is off by 22.7%, and misses the limits too. On 7 more (alcohols, oxides of nitrogen and C2H2), which are too few to judge, the two are off by 12.5% and 20.6%, or 16.1% and 19.5% with a rough value for SiMe4.", "The rates, and the cross sections away from the peak, aren't checked.", "On 240 measured photoelectron bands up to 20 eV, of 50 small closed-shell molecules with no metal (matched in order), G₀W₀ is off by a mean of 0.24 eV (1.6%) and at most 1.0 eV, which passes the limit of 3% that was set beforehand. On 58 measured first bands of closed shells, many with heavy atoms, G₀W₀ is off by a mean of 0.15 eV (1.3%) and at most 0.5 eV, which passes the limit of 3% that was set beforehand. Radicals' aren't checked.", "On 16 measured polarisabilities (of hydrides, halides, three metallocenes and OsO4), ωB97M-V is off by a mean of 0.31 Å³ (3.6%), which passes the limit of 6% that was set beforehand, as do its trends. It had no case like this one, so this counts as unchecked."], "vertical_ionisation_energy_eV": {"ωB97M-V": 9.28, "PBE0-D3(BJ)": 9.17, "r²SCAN-D4": 9.1, "B2GP-PLYP-D3(BJ)": 9.22, "CCSD(T)": 9.28}, "Hartree–Fock_orbitals_[binding_eV,kinetic_eV,electrons]": [[9.9, 36.8, 2, "moved to the ionisation energy"], [13.7, 38.2, 2], [15.0, 79.2, 4], [15.8, 77.3, 2], [16.4, 34.3, 2], [29.1, 48.7, 2], [39.6, 104.9, 2], [421.7, 601.9, 2], [712.5, 1013.4, 2]], "BEB_cross_section_Å²": {"10 eV": 0.103, "12 eV": 0.402, "15 eV": 0.872, "20 eV": 2.15, "30 eV": 3.97, "50 eV": 5.55, "70 eV": 5.98, "100 eV": 5.94, "200 eV": 4.9, "500 eV": 2.98, "1000 eV": 1.83}, "its_peak": {"eV": 81, "Å²": 6.02}, "BEB_rate_coefficient_for_Maxwellian_electrons_m³_per_s": {"kT = 2 eV": {"value": 1.9e-16, "with_the_methods'_highest_and_lowest_ionisation_energies": [1.9e-16, 2.1e-16]}, "kT = 3 eV": {"value": 1.3e-15, "with_the_methods'_highest_and_lowest_ionisation_energies": [1.3e-15, 1.4e-15]}, "kT = 5 eV": {"value": 8.1e-15, "with_the_methods'_highest_and_lowest_ionisation_energies": [8.1e-15, 8.5e-15]}, "kT = 10 eV": {"value": 4.1e-14, "with_the_methods'_highest_and_lowest_ionisation_energies": [4.1e-14, 4.2e-14]}}, "on_G₀W₀'s_levels": {"G₀W₀_levels_[binding_eV,kinetic_eV,electrons,make-up]": [[9.3, 37.6, 2, "98% N 2p"], [12.9, 46.6, 2, "67% N 2p"], [13.4, 79.6, 4, "98% F 2p"], [14.2, 70.4, 2, "78% F 2p"], [15.7, 35.1, 2, "65% N 2p, 33% H 1s"], [25.4, 49.6, 2, "64% N 2s, 32% H 1s"], [34.3, 105.9, 2, "96% F 2s"], [390.5, 601.5, 2, "100% N 1s", "DFT's"], [671.1, 1012.9, 2, "100% F 1s", "DFT's"]], "BEB_cross_section_Å²": {"10 eV": 0.0982, "12 eV": 0.391, "15 eV": 1.05, "20 eV": 2.52, "30 eV": 4.48, "50 eV": 6.17, "70 eV": 6.61, "100 eV": 6.54, "200 eV": 5.37, "500 eV": 3.26, "1000 eV": 2.0}, "its_peak": {"eV": 80, "Å²": 6.65}, "BEB_rate_coefficient_for_Maxwellian_electrons_m³_per_s": {"kT = 2 eV": 2e-16, "kT = 3 eV": 1.5e-15, "kT = 5 eV": 9.2e-15, "kT = 10 eV": 4.6e-14}, "agreement": "Its first level, at 9.30 eV, is within 1% of ωB97M-V's vertical ionisation energy. Its peak is 10% above that on Hartree–Fock's levels, and its rate at kT = 3 eV is 12% above theirs."}, "in_ωB97M-V": {"dipole_moment_D": 2.05, "mean_polarisability_Å³": 4.61}, "atoms_in_ωB97X-D3(BJ)_Å": "Mg 0.000 0.000 0.000; F 0.536 -0.899 -1.418; N -0.569 0.953 1.518; H -1.475 1.374 1.657; H -0.024 1.132 2.349", "run_times": ["ωB97X-D3(BJ) relaxations of a neutral species, with its vibrations, and its single points in four functionals and with spin–orbit coupling, and its ions at that structure, its Hartree–Fock orbitals and its dipole in small fields, in PySCF (5 atoms): 141 s on 4 vCPUs (AMD EPYC).", "ωB97X-D3(BJ) single points of a neutral and its cation, with the neutral's Hartree–Fock orbitals and G0W0 levels, in PySCF (5 atoms): 12 s on 4 vCPUs (Intel Xeon)."]}